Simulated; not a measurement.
{"formula": "Ba3Pt8Cu", "space_group": "R3m", "property": "electric field gradients and quadrupole couplings", "method": {"name": "r²SCAN", "program": "dft", "known_error": "These runs use's own PAW data, which differ from the ground state's."}, "notes": ["The gradients are for atoms at rest. Vzz is the tensor's principal value of largest size. A coupling is the size of eQVzz/h, for the isotope's tabulated quadrupole moment Q (Stone, IAEA, INDC(NDS)-0833, 2021). A site's number counts its element's sites in the structure's order.", "Spin–orbit coupling is left out, which can move the gradients at and beside Pt. In our tests it moved some heavy elements' by next to nothing, and Bi's in Bi₂Se₃ by over half."], "caution": "Some of these results are doubtful; see the notes after them.", "values": {"sites": {"Ba1": {"Vzz_1e21_V_per_m2": 9.07, "asymmetry": 0.0, "isotope": "137Ba", "quadrupole_coupling_size_MHz": 51.8, "highest_NQR_line_MHz": 25.9}, "Ba2": {"Vzz_1e21_V_per_m2": 1.17, "asymmetry": 0.0, "isotope": "137Ba", "quadrupole_coupling_size_MHz": 6.67, "highest_NQR_line_MHz": 3.33}, "Ba3": {"Vzz_1e21_V_per_m2": -2.66, "asymmetry": 0.0, "isotope": "137Ba", "quadrupole_coupling_size_MHz": 15.2, "highest_NQR_line_MHz": 7.58}, "Pt1": {"Vzz_1e21_V_per_m2": -20.2, "asymmetry": 0.0, "Vzz_axis": "along c"}, "Pt2": {"Vzz_1e21_V_per_m2": -30.4, "asymmetry": 0.0, "Vzz_axis": "along c"}, "Pt3": {"Vzz_1e21_V_per_m2": -25.0, "asymmetry": 0.61, "Vzz_axis": "at 65° to its shortest bond (to Cu)"}, "Pt4": {"Vzz_1e21_V_per_m2": -26.8, "asymmetry": 0.29, "Vzz_axis": "at 31° to its shortest bond (to Pt)"}, "Cu": {"Vzz_1e21_V_per_m2": -1.37, "asymmetry": 0.0, "isotope": "63Cu", "quadrupole_coupling_size_MHz": 7.29, "highest_NQR_line_MHz": 3.65}}}, "structure": {"cell": {"a": 5.572, "c": 27.127}, "sites": [["Ba", "3a", 0, 0, 0], ["Ba", "3a", 0, 0, 0.1283], ["Ba", "3a", 0, 0, 0.5126], ["Pt", "3a", 0, 0, 0.3151], ["Pt", "3a", 0, 0, 0.8161], ["Pt", "9b", 0.1668, 0.8332, 0.3972], ["Pt", "9b", 0.1663, 0.8337, 0.9016], ["Cu", "3a", 0, 0, 0.6524]], "relaxed_in": "r²SCAN", "starting_structure": "a guess, made by putting other elements into a known structure and scaling its cell"}, "ground_state": {"method": "r²SCAN", "program": "dft", "energy_above_hull_meV_per_atom": 105, "magnetic_order": "none"}, "notes_on_the_results": {"notes": ["By Löwdin's projections in the DFT code, Pt2's d orbitals hold 9.06 electrons, and dxy + dx²−y² − (dxz + dyz)/2 − dz² is +0.17, with z along the axis of Vzz; Pt3's d orbitals hold 9.04 electrons, and dxy + dx²−y² − (dxz + dyz)/2 − dz² is +0.17, with z along the axis of Vzz; Pt4's d orbitals hold 9.02 electrons, and dxy + dx²−y² − (dxz + dyz)/2 − dz² is +0.19, with z along the axis of Vzz. These counts move charge from anions to cations, so they compare only between sites with like neighbours, and to about 0.03 electron. A positive imbalance makes Vzz more positive, but uneven p orbitals, which aren't counted, often outweigh it.", "The gradient at Pt1, Pt2, Pt3 and Pt4 is what is left of large parts that cancel.", "At Ba1, Ba2, Ba3 and Cu, a coarser mesh of k-points may change the gradient by up to a quarter, or by 0.04 × 10²¹ V/m² where it is small.", "We haven't compared a gradient at Pt1, Pt2, Pt3 and Pt4 with measurement, so the known error doesn't cover it.", "The remaining notes are on the crystal's structure and ground state.", "The crystal's relaxation moved far from the starting structure."]}, "run_times": {"this_property": ["r²SCAN single point with electric field gradients (12 atoms, 864 k-points): 2.2 min on 4 vCPUs (Intel Xeon).", "r²SCAN single point with electric field gradients on a coarser k-mesh as a check (12 atoms, 392 k-points): 2.2 min on 4 vCPUs (Intel Xeon).", "r²SCAN single point (12 atoms, 392 k-points): 2.0 min on 4 vCPUs (Intel Xeon).", "Together these used 26 vCPU-minutes."]}}